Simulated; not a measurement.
{"series": "Crystals of Ti with 2 ligands bound by 1 C, 1 ligand bound by 2 N, 1 ligand bound by 5 C", "what_changes": "the ligands, or the crystal's form", "about": "These values are gathered from the members' own records, and the series may have further members that aren't given here. A pair of members is compared in the methods that have both. The methods disagree on it if two put it in opposite orders, each by more than any stated margin, and it's otherwise too close to tell if one is within that margin. Signs are counted likewise. A percentage is null where the mean size is within the margin. Agreement between methods doesn't show that they're right.", "quantities": [{"quantity": "the static energy of sublimation, in kJ/mol", "methods_and_checks": ["Plane-wave PAW DFT in VASP 6.6.1, at 520 eV, without spin–orbit coupling. rev-vdW-DF2 relaxed the crystal, with its cell and in its starting symmetry unless a mode at Γ proved clearly unstable, and the free molecule. r²SCAN-D4, r²SCAN+rVV10 and, in all but the dearest crystals, PBE0-D4 are single points on those structures. The compound is taken to stay this crystal and to evaporate whole: melting, other crystal forms, the loss of a ligand and decomposition weren't calculated, so a value doesn't show that it can be sublimed. In a check against measurements, rev-vdW-DF2 met our marks for enthalpies and temperatures, but missed our mark for changes between like compounds. They're mostly halides, carbonyls, cyclopentadienyls and β-diketonates, with no amide or alkoxide. Some vibrations, single points and gases' shapes were redone after its first scores. On 69 measured crystals the enthalpy's mean error was 13% in rev-vdW-DF2, 13% in r²SCAN-D4, 19% in r²SCAN+rVV10 and 11% in PBE0-D4, with biases of +8%, +3%, +17% and +3%. Part of that is the measurements', as two of one compound differ by 13% on average, in the 39 that have several. In rev-vdW-DF2 the change between 92 like pairs was off by 14 kJ/mol (81% of its mean size), with the right sign in 40 of the 53 changes of 10 kJ/mol or more. On 29, the kelvins at which a measured pressure is reached were off by 8%, 12%, 8% and 12%, in that order of methods, and the pressures by a mean 1.0, 1.6, 1.0 and 1.7 powers of ten. For the 16 metal-organics, hypothetical packings included, log10 of the calculated pressure over the measured one averaged +1.2, +1.9, +0.1 and +2.4, and 9 M(acac)3's entropies of sublimation were 12 to 20% too high, which r²SCAN+rVV10's high enthalpies offset. Hypothetical packings were off by 24% in 25 enthalpies and 15% in 6 temperatures, in rev-vdW-DF2. The worst temperature, ZrBr4's, was off by -44%."], "members": [{"member": "Ti(C5Me5)(C6H13N2)(Me)2 (C5Me5 is Cc1c(C)c(C)[c-](C)c1C; C6H13N2 is CCN=C(C)[N-]CC; Me is [CH3-]) in P2_12_12_1, hypothetical, packed as its analogue in COD 4107301", "rev-vdW-DF2": 118.3, "r²SCAN-D4": 102.5, "r²SCAN+rVV10": 121.1, "PBE0-D4": 95.9}, {"member": "Ti(C5Me5)(C7H15N2)(Me)2 (C5Me5 is Cc1c(C)c(C)[c-](C)c1C; C7H15N2 is CCN=C[N-]C(C)(C)C; Me is [CH3-]) in P2_1/c, hypothetical, packed as its analogue in COD 4063033", "rev-vdW-DF2": 128.0, "r²SCAN-D4": 111.1, "r²SCAN+rVV10": 132.9, "PBE0-D4": 100.2}], "agreement": {"margin": 2.0, "all methods": {"on_each_member's_sign": {"agree": 2, "disagree": 0}, "on_each_pair's_order": {"agree": 1, "disagree": 0}}, "r²SCAN-D4 against rev-vdW-DF2": {"on_each_member's_sign": {"agree": 2, "disagree": 0}, "on_each_pair's_order": {"agree": 1, "disagree": 0}, "mean_difference": -16.4, "mean_absolute_difference_as_percent_of_the_mean_size": 13.3, "mean_absolute_difference_in_changes_between_members_as_percent_of_their_mean_size": 11.3}, "r²SCAN+rVV10 against rev-vdW-DF2": {"on_each_member's_sign": {"agree": 2, "disagree": 0}, "on_each_pair's_order": {"agree": 1, "disagree": 0}, "mean_difference": 3.85, "mean_absolute_difference_as_percent_of_the_mean_size": 3.1, "mean_absolute_difference_in_changes_between_members_as_percent_of_their_mean_size": 21.6}, "PBE0-D4 against rev-vdW-DF2": {"on_each_member's_sign": {"agree": 2, "disagree": 0}, "on_each_pair's_order": {"agree": 1, "disagree": 0}, "mean_difference": -25.1, "mean_absolute_difference_as_percent_of_the_mean_size": 20.4, "mean_absolute_difference_in_changes_between_members_as_percent_of_their_mean_size": 55.7}}}]}